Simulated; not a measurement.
{"formula": "La2AuGe", "space_group": "Fm-3m", "property": "magnetic ground state among collinear orders", "method": {"name": "r²SCAN", "program": "dft", "known_error": "On metals with no moment on V to Ni or in an f shell in our tests, it told rightly whether a magnet has a net moment or is an antiferromagnet in 4 of 7, gave moments to 7 of 18 that have no magnetic order, and made weak magnets' moments several times too large. Its competing phases and elements may have used any of our builds. Put on one zero, their energies agreed within 0.13 meV per atom in nine of ten, but about one magnetic run in fifty ended in another state."}, "notes": ["The moments are spins alone, and a site's is that within a sphere whose radius is about 0.4 of its atom's shortest bond.", "The values with spin–orbit coupling rest on a further run, with no atom moved and the spins started along c. All the others leave it out.", "The polarisation is averaged over about 0.1 eV.", "r²SCAN can give a metal moments that are too large, or that the real one lacks, and can choose the wrong order."], "caution": "Some of these results are doubtful; see the notes after them.", "values": {"magnetic_order": "ferromagnetic", "kind_of_order_is_decided_in_this_method": true, "net_moment_μB_per_formula_unit": 0.88, "magnetisation_T": 0.095, "site_moments_μB": {"La": 0.2, "Au": 0.07, "Ge": -0.05}, "spin_polarisation_at_fermi_level_percent": 50, "with_spin_orbit": {"sizes_of_spin_moments_μB": {"La": 0.19}, "net_spin_moment_μB_per_formula_unit": 0.8}, "without_it_on_the_same_k_points": {"sizes_of_spin_moments_μB": {"La": 0.2}, "net_spin_moment_μB_per_formula_unit": 0.87}, "list_of_orders": [{"order": "parallel spins", "energy_meV_per_magnetic_atom": 0}, {"order": "no moments", "energy_meV_per_magnetic_atom": 31}]}, "structure": {"cell": {"a": 7.546}, "sites": [["La", "8c", 0.25, 0.25, 0.25], ["Au", "4a", 0, 0, 0], ["Ge", "4b", 0.5, 0.5, 0.5]], "relaxed_in": "r²SCAN", "starting_structure": "a calculated one from the Alexandria database"}, "ground_state": {"method": "r²SCAN", "program": "dft", "energy_above_hull_meV_per_atom": 110}, "notes_on_the_results": {"notes": ["By their coarse meshes of k-points, the list's energies can be several meV off.", "Another structure of this formula, one from Alexandria in space group P2_1/m, lies 60 meV per atom below the crystal.", "This is the lowest state found from seven collinear starts. The list's distances and energies, per La, are from rougher runs with fewer k-points, on the structure relaxed from parallel spins. With the two compared states relaxed and with the full k-points, the best other state lies 29 meV per La higher."]}}